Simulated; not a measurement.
{"formula": "LiNbO3", "space_group": "R-3", "property": "vacancy", "of": {"defect": "Li vacancy", "charge": 0}, "method": {"name": "r²SCAN supercell, relaxed in a fixed cell", "program": "dft", "known_error": "In 25 pure metals the vacancy's energy was 0.3 eV from the measured one on average and up to 1.1 eV off, and five vacancies other than O's in compounds with a gap were 0.2 to 1.1 eV too low; no alloy or metallic compound was checked, and of magnetic compounds only two oxides, whose O vacancies were 0.3 and 0.9 eV too high."}, "notes": ["It is in a supercell of 80 atoms that repeats every 10.4 Å.", "In the compound the chemical potential of Li is at most its element's, and wherever it is lower, the vacancy costs less by as much.", "Only the neutral defect was calculated, though in a crystal with a gap a charged one may cost less.", "The remaining notes are on the crystal's structure and ground state.", "A real form can lie above another if it is made at high pressure or temperature. DFT can also misrank two forms, as r²SCAN puts rutile above anatase, and hcp Co above bcc.", "In a wide-gap oxide of Ti, V, Nb, Ta, Mo or W, the gap in r²SCAN is typically 0 to 15% below the measured edge of absorption, by our tests."], "caution": "Some of these results are doubtful; see the notes after them.", "structure": {"cell": {"a": 5.209, "c": 14.218}, "sites": [["Li", "6c", 0, 0, 0.1432], ["Nb", "6c", 0, 0, 0.3562], ["O", "18f", 0.0289, 0.3173, 0.2556]], "relaxed_in": "r²SCAN", "starting_structure": "a measured one from the Crystallography Open Database"}, "values": {"formation_energy_with_its_atom_put_in_its_element_eV": 6.05, "the_same_with_no_atom_moved_eV": 6.37, "element_as": "bcc Li (space group Im-3m)", "change_of_net_moment_muB": null}, "ground_state": {"method": "r²SCAN", "program": "dft", "energy_above_hull_meV_per_atom": 31, "magnetic_order": "none"}, "notes_on_the_results": {"notes": ["Relaxing moves the nearest atoms: 6 O by 0.09 Å outwards on average.", "It has no moment in this cell, where both spins share an odd number of electrons equally, though a lone vacancy would have at least one unpaired. The crystal's gap in r²SCAN is 4.42 eV, and the vacancy leaves 1.0 holes in the valence band or near it. Electrons or holes crowd the band of so small a cell, and an estimate of that, 0.03 eV, has been taken off the energy.", "Many real oxides, nitrides and halides trap a hole on one or two anions beside a cation's vacancy, and a functional without exact exchange tends to spread it. So such a vacancy's empty levels may lie much deeper in the gap, and nothing here shows that it is a shallow acceptor.", "A learned potential (PET-OMat) gave DFT its first guess, and found no other low minimum by pushing the atoms around this vacancy.", "The remaining notes are on the crystal's structure and ground state.", "The crystal lies 31 meV per atom above another structure of this formula, a measured one (COD 2101175) in space group R3c."]}, "run_times": {"this_property": ["The learned potential PET-OMat, relaxations of a supercell with a vacancy (79 atoms, 1 defect position): 2.1 min on 16 vCPUs (AMD EPYC).", "r²SCAN relaxation in a fixed cell, 2 runs (9 k-points): 22 s (79 atoms, 5 steps) and 23 s (80 atoms, 6 steps) on 16 vCPUs (AMD EPYC).", "r²SCAN single point, 4 runs (79 atoms): from 14 s (9 k-points) to 48 s (9 k-points, spin-polarised) on 16 vCPUs (AMD EPYC), summing to 2.0 min.", "r²SCAN single point, 2 runs (10 atoms): 6 s (72 k-points) and 7 s (200 k-points) on 4 vCPUs (AMD EPYC).", "Together these used 79 vCPU-minutes.", "Its runs, timed or not, include those on the perfect crystal, but not any shared ones behind its element's energy."]}}